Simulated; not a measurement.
{"formula": "C30H24CuN6O10S2", "space_group": "P-1", "property": "relaxed structure and formation energy", "method": {"name": "r²SCAN+rVV10", "program": "dft", "known_error": "On molecular and organic crystals with hydrogen in our tests, none with a Hubbard U, it put 14 formation energies 0.1 eV per atom below their measured enthalpies, and made volumes 5% too small, on average. Its competing phases and elements may have used any of our builds. Put on one zero, their energies agreed within 0.13 meV per atom in nine of ten, but about one magnetic run in fifty ended in another state."}, "notes": ["DFT took every step of the relaxation. No distortion of lower symmetry was looked for, except any that an order of spins or orbitals brings, so the crystal may be unstable against one.", "The hull is built from a list of measured and predicted phases of these elements, in the same method. Most of those were relaxed by a learned potential and then loosely by DFT, which in a few left the potential's cell as it was.", "In our tests the cohesive energies of 22 transition metals missed by 0.4 eV per atom on average, and a compound carries its elements' errors in proportion.", "The formation energy leaves out zero-point energy, which matters with so much hydrogen, and in our tests those of compounds rich in N–H bonds lay 0.06 to 0.19 eV per atom below their measured enthalpies.", "The cohesive energy is relative to free atoms, and not to free molecules.", "An organic compound can lie far above the hull and still keep, since its bonds change only over high barriers.", "The groups are judged by their atoms' distances, and leave out bonds to metals.", "A label such as N1 counts that element's sites, in the structure's order.", "The formation energy is relative to N₂ molecules, H₂ molecules, fcc Cu, graphite, O₂ molecules and orthorhombic S₈.", "Our list of phases has no other structure of this formula, so none was compared.", "r²SCAN binds monovalent Cu in oxides too weakly against divalent Cu and the metal, by about 0.1 eV for each Cu atom in our test against measurement. So it makes Cu₂O unstable against CuO and Cu, though the real one is stable.", "Without a U, the gap in r²SCAN+rVV10 of a compound with moments on an open d shell can be several times too narrow.", "r²SCAN+rVV10 can choose the wrong magnetic order, or give one to a crystal that really has none."], "caution": "Some of these results are doubtful; see the notes after them.", "structure": {"cell": {"a": 6.922, "b": 9.531, "c": 12.252, "alpha": 99.93, "beta": 106.79, "gamma": 98.19}, "sites": [["N", "2i", 0.1374, 0.8346, 0.0145], ["N", "2i", 0.2554, -0.0002, 0.5899], ["N", "2i", 0.3316, 0.8829, 0.8917], ["H", "2i", 0.0433, 0.4972, 0.6049], ["H", "2i", 0.0611, 0.6903, 0.6341], ["H", "2i", 0.1366, 0.1935, 0.8613], ["H", "2i", 0.1619, 0.3809, 0.7498], ["H", "2i", 0.1337, 0.9749, 0.3589], ["H", "2i", 0.2336, 0.6122, 0.7327], ["H", "2i", 0.2279, 0.9348, 0.8475], ["H", "2i", 0.3165, 0.4435, 0.15], ["H", "2i", 0.3437, 0.5776, 0.419], ["H", "2i", 0.4457, 0.8573, 0.8597], ["H", "2i", 0.4662, 0.7538, 0.3133], ["H", "2i", 0.5178, 0.3704, 0.3632], ["Cu", "1a", 0, 0, 0], ["C", "2i", 0.0347, 0.2699, 0.8579], ["C", "2i", 0.0487, 0.3767, 0.7949], ["C", "2i", 0.0761, 0.5965, 0.6732], ["C", "2i", 0.0777, 0.521, 0.2072], ["C", "2i", 0.1087, 0.7371, 0.083], ["C", "2i", 0.2238, 0.5262, 0.1489], ["C", "2i", 0.2366, 0.1405, 0.2175], ["C", "2i", 0.2381, 0.6354, 0.0884], ["C", "2i", 0.2476, 0.0726, 0.4068], ["C", "2i", 0.2802, 0.8105, 0.9659], ["C", "2i", 0.318, 0.1706, 0.3482], ["C", "2i", 0.3279, 0.1031, 0.5279], ["C", "2i", 0.4657, 0.2958, 0.4111], ["C", "2i", 0.4741, 0.2275, 0.5924], ["C", "2i", 0.4576, 0.6754, 0.4675], ["O", "2i", 0.0658, 0.0489, 0.1703], ["O", "2i", 0.0686, 0.411, 0.2649], ["O", "2i", 0.1408, 0.8843, 0.5316], ["O", "2i", 0.3122, 0.0339, 0.6973], ["O", "2i", 0.3355, 0.2005, 0.1621], ["S", "2i", 0.4026, 0.6695, 0.0074]], "relaxed_in": "r²SCAN+rVV10", "before_relaxation": {"source": "a measured one from the Crystallography Open Database", "space_group": "P-1", "cell": {"a": 7.189, "b": 9.653, "c": 12.171, "alpha": 100.09, "beta": 105.84, "gamma": 96.9}, "sites": [["N", "2i", 0.1346, 0.8321, 0.0126], ["N", "2i", 0.26, 0.0076, 0.5947], ["N", "2i", 0.3288, 0.8779, 0.892], ["H", "2i", 0.0405, 0.5018, 0.6096], ["H", "2i", 0.0529, 0.668, 0.6291], ["H", "2i", 0.1212, 0.208, 0.8659], ["H", "2i", 0.1411, 0.3796, 0.7564], ["H", "2i", 0.1515, 0.9923, 0.3698], ["H", "2i", 0.1942, 0.6023, 0.7206], ["H", "2i", 0.2693, 0.9454, 0.8708], ["H", "2i", 0.3039, 0.4636, 0.1539], ["H", "2i", 0.3758, 0.6044, 0.439], ["H", "2i", 0.4228, 0.8559, 0.8652], ["H", "2i", 0.4854, 0.7557, 0.3325], ["H", "2i", 0.4988, 0.3445, 0.3609], ["Cu", "1a", 0, 0, 0], ["C", "2i", 0.0349, 0.2727, 0.861], ["C", "2i", 0.0473, 0.3758, 0.7959], ["C", "2i", 0.0643, 0.5889, 0.6672], ["C", "2i", 0.0805, 0.5265, 0.2103], ["C", "2i", 0.1049, 0.734, 0.0815], ["C", "2i", 0.2206, 0.5303, 0.1516], ["C", "2i", 0.2307, 0.1312, 0.213], ["C", "2i", 0.2329, 0.6364, 0.0895], ["C", "2i", 0.2473, 0.0729, 0.4076], ["C", "2i", 0.2751, 0.8074, 0.9666], ["C", "2i", 0.3128, 0.1641, 0.3441], ["C", "2i", 0.327, 0.1043, 0.5273], ["C", "2i", 0.454, 0.2836, 0.4031], ["C", "2i", 0.4653, 0.2242, 0.5863], ["C", "2i", 0.4703, 0.6857, 0.4772], ["O", "2i", 0.0639, 0.0478, 0.1699], ["O", "2i", 0.0757, 0.419, 0.2704], ["O", "2i", 0.1539, 0.8949, 0.5414], ["O", "2i", 0.3145, 0.0446, 0.7008], ["O", "2i", 0.3224, 0.1827, 0.153], ["S", "2i", 0.3944, 0.6688, 0.0085]]}}, "values": {"formation_energy_eV_per_atom": -0.192, "energy_above_hull_meV_per_atom": 315, "cohesive_energy_eV_per_atom": 5.05, "band_gap_eV": 1.22, "gap_is_direct": false, "least_direct_gap_eV": 1.24, "density_g_per_cm3": 1.68, "volume_Å3_per_atom": 10.22, "magnetic_order": "ferromagnetic", "kind_of_order_is_decided_in_this_method": false, "net_moment_μB_per_formula_unit": 1.0, "covalent_groups_of_non_metals_per_formula_unit": {"C8H8N2OS": 2, "C7H4NO4": 2}, "dimensions_of_bonding": 0, "is_polar": false, "nearest_neighbours_Å": {"N–H": 1.01, "H–C": 1.08, "N–O": 1.23, "C–O": 1.24, "N–C": 1.32, "C–C": 1.39, "C–S": 1.75, "Cu–O": 1.96}, "neighbours": {"N1": "2 C at 1.32 and 1.39 Å (112° apart) and 1 Cu at 1.96 Å", "N2": "2 O at 1.23 Å (124° apart) and 1 C at 1.46 Å", "N3": "2 H at 1.01 and 1.02 Å (119° apart) and 1 C at 1.33 Å", "H1, H2, H3, H4, H5, H6, H8, H9, H11 and H12": "1 C at 1.08 to 1.10 Å", "H7": "1 N at 1.01 Å, facing 1 O at 2.01 Å (N–H···O 137°)", "H10": "1 N at 1.02 Å, facing 1 O at 1.76 Å (N–H···O 166°)", "Cu": "4 O (2 at 1.96 and 2 at 2.78 Å) and 2 N at 1.96 Å [CuO₂N₂ square]", "C1, C2, C6, C9, C13, C14 and C15": "1 H at 1.08 Å and 2 C at 1.39 to 1.40 Å (C–C–C 118 to 121°)", "C3": "3 H (2 at 1.09 and 1 at 1.10 Å) and 1 O at 1.42 Å", "C4": "1 O at 1.37 Å and 2 C at 1.40 Å", "C5 and C12": "1 N at 1.39 to 1.46 Å and 2 C at 1.39 to 1.41 Å", "C7": "2 O at 1.24 and 1.28 Å (124° apart) and 1 C at 1.50 Å", "C8": "2 C at 1.39 and 1.41 Å (122° apart) and 1 S at 1.75 Å", "C10": "2 N at 1.32 and 1.33 Å (125° apart) and 1 S at 1.76 Å", "C11": "3 C (2 at 1.39 and 1 at 1.50 Å)", "O1": "1 C at 1.28 Å and 1 Cu at 1.96 Å (C–O–Cu 110°)", "O2": "2 C at 1.37 and 1.42 Å (117° apart)", "O3 and O4": "1 N at 1.23 Å", "O5": "1 C at 1.24 Å and 1 Cu at 2.78 Å (C–O–Cu 72°)", "S": "2 C at 1.75 and 1.76 Å (90° apart)"}, "shortest_distances_of_other_pairs_Å": {"Cu–C": 2.68}, "lowest_mixture_of_other_formulas": [{"formula": "C", "share_of_atoms": 0.384}, {"formula": "(NH4)2CO3·H2O", "space_group": "Pnma", "share_of_atoms": 0.233, "formation_energy_eV_per_atom": -0.855, "structure_is_from": "OQMD"}, {"formula": "(NH4)2SO4", "space_group": "Pna2_1", "share_of_atoms": 0.205, "formation_energy_eV_per_atom": -0.92, "structure_is_from": "the Materials Project"}, {"formula": "NH4CH2O2N", "space_group": "Ibam", "share_of_atoms": 0.151, "formation_energy_eV_per_atom": -0.731, "structure_is_from": "the Materials Project"}, {"formula": "CuS", "space_group": "R-3m", "share_of_atoms": 0.027, "formation_energy_eV_per_atom": -0.291, "structure_is_from": "our own calculations"}], "energy_above_that_mixture_meV_per_atom": 315}, "measured": ["Measured at an unlisted temperature: a = 7.189 Å, b = 9.653 Å, c = 12.171 Å, α = 100.09°, β = 105.84° and γ = 96.90° (Li et al., Inorganic chemistry, 2014; COD 4341753). The relaxed volume is 5.2% smaller. In the measured cell, the relaxed fractional coordinates put every atom but H within 0.19 Å of its measured place, and every H within 0.34 Å. A measured place of H is often rough, above all where it was found with X-rays, which hardly see H and put it too near the atom that it is bonded to."], "notes_on_the_results": {"notes": ["Another state ties with parallel spins, which are shown by convention.", "The lowest orders that were compared lie within 1 meV per magnetic atom of each other, so in this method the crystal would order only below about 10 K, if at all, unless other pairs of spins couple more strongly.", "Its volume ends 5% smaller than in the measured structure from which it began. The calculation leaves out thermal and zero-point expansion.", "The strongest bonds, judged by their lengths, form separate CuC₃₀O₁₀N₆H₂₄S₂ groups, and the shortest contact between those is H–O at 1.76 Å. Between atoms other than H it is N–O at 2.76 Å.", "Started from a learned potential's guess instead, DFT ends with 68 of the 73 atoms over 0.15 Å from the places that are given, by up to 0.99 Å for H, in a cell that is strained by up to 19%. That is 56 meV lower for all 73 atoms together, though on another k-mesh.", "The CuS in the mixture lies 8 meV per atom below a measured form, which is in space group P6_3/mmc (COD 9009723).", "The magnetic order is undecided, since the lowest states are too close to rank with confidence.", "The band gap is indirect, from the zone-boundary point k = (0.5, 0, −0.5) to the zone-boundary point k = (0, 0.5, −0.5). Both edges of the gap belong to the minority spin. The least direct gap within one spin lies at a point near k = (0.22, 0.08, −0.53). Here k is in the reciprocal axes of the conventional cell."]}, "run_times": {"relaxation_and_ground_state": ["The learned potential PET-MAD, first guess at the structure, which DFT may not use (73 atoms): 29 s on 4 vCPUs (Intel Xeon).", "r²SCAN+rVV10 single point, 31 runs: from 8 s (73 atoms, 18 k-points, light settings) to 31 s (146 atoms, 12 k-points, spin-polarised, light settings) on 16 vCPUs (AMD EPYC), summing to 11 min.", "r²SCAN+rVV10 relaxation, 10 runs (spin-polarised): from 23 s (73 atoms, 18 k-points, 2 steps) to 2.8 min (146 atoms, 36 k-points, 2 steps) on 16 vCPUs, summing to 14 min.", "r²SCAN+rVV10 single point with band energies, 2 runs (73 atoms, 72 k-points, spin-polarised): 78 s (bands at 52 k-points) and 2.0 min (bands at 83 k-points) on 16 vCPUs (AMD EPYC).", "Together these used 7.6 vCPU-hours."]}}